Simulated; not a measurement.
{"formula": "Pa6CCl15", "space_group": "I4mm", "property": "magnetic ground state among collinear orders", "method": {"name": "r²SCAN+rVV10", "program": "dft", "known_error": "On compounds of Ce, Yb and the actinides in our tests, it told rightly whether a magnet has a net moment or is an antiferromagnet in 29 of 41, and gave moments to 30 of 43 that have no magnetic order. Its competing phases and elements may have used any of our builds. Put on one zero, their energies agreed within 0.13 meV per atom in nine of ten, but about one magnetic run in fifty ended in another state."}, "notes": ["The moments are spins alone, and a site's is that within a sphere whose radius is about 0.4 of its atom's shortest bond.", "A label such as Pa3 counts that element's sites, in the structure's order.", "The values with spin–orbit coupling rest on a further run, with no atom moved and the spins started along c. All the others leave it out.", "Few compounds of Pa have been made, so a missing competing phase is likelier than usual.", "A partly filled 5f shell has several states in r²SCAN, and a calculation can end in one that is up to 0.1 eV per atom above the lowest, with another gap and another ranking of the magnetic orders. An order of the 5f electrons can distort a crystal far more here than it really does: in our tests it strained a cubic one by 3.5%.", "The moments on protactinium are the spins alone, without the orbital moment, which opposes the spin and is usually as large or larger. The real moments on protactinium, and their order, may be quite different, or they may vanish.", "The fillings of the 5f orbitals in these states weren't compared, so some of the difference between them may not be a coupling of the spins.", "r²SCAN puts the filled 5f levels of protactinium too high and the empty ones too low, so the real gap may be much wider than r²SCAN's, as it was by 1.5 to 2 eV in our tests of three dioxides.", "With spin–orbit coupling a gap in r²SCAN+rVV10 is usually too narrow, so it needn't be nearer the real one than the gap without."], "caution": "Some of these results are doubtful; see the notes after them.", "values": {"magnetic_order": "ferrimagnetic", "kind_of_order_is_decided_in_this_method": true, "net_moment_μB_per_formula_unit": 3.0, "magnetisation_T": 0.059, "site_moments_μB": {"Pa3": 0.62, "Pa1": 0.49, "Pa2": -0.7, "C": -0.04}, "with_spin_orbit": {"sizes_of_spin_moments_μB": {"Pa": {"from": 0.49, "to": 0.6}}, "net_spin_moment_μB_per_formula_unit": 2.8}, "without_it_on_the_same_k_points": {"sizes_of_spin_moments_μB": {"Pa": {"from": 0.49, "to": 0.7}}, "net_spin_moment_μB_per_formula_unit": 3.0}, "list_of_orders_from_another_structure_or_filling": [{"order": "the ground state's order (spins opposed in 1/3 of the Pa–Pa pairs at 3.48 Å and 1/3 at 5.59 Å)", "energy_meV_per_magnetic_atom": -70}, {"order": "spins opposed in 2/3 of the Pa–Pa pairs at 3.48 Å and 2/3 at 5.59 Å", "energy_meV_per_magnetic_atom": -68}, {"order": "spins opposed in 2/3 of the Pa–Pa pairs at 3.48 Å and none at 5.59 Å", "energy_meV_per_magnetic_atom": -67}, {"order": "spins opposed in 2/3 of the Pa–Pa pairs at 3.48 Å and all at 5.59 Å", "energy_meV_per_magnetic_atom": -58}, {"order": "parallel spins (0.4 μB on Pa)", "energy_meV_per_magnetic_atom": 0}]}, "structure": {"cell": {"a": 10.555, "c": 10.601}, "sites": [["Pa", "2a", 0, 0, 0], ["Pa", "2a", 0, 0, 0.4736], ["Pa", "8d", 0.2352, 0, 0.224], ["C", "2a", 0, 0, 0.2382], ["Cl", "2a", 0, 0, 0.7325], ["Cl", "4b", 0, 0.5, 0.2237], ["Cl", "8c", 0.2438, 0.2438, 0.7266], ["Cl", "8d", 0.2547, 0, 0.4808], ["Cl", "8d", 0.2559, 0, 0.9703]], "relaxed_in": "r²SCAN+rVV10", "starting_structure": "a calculated one from the Alexandria database"}, "ground_state": {"method": "r²SCAN+rVV10", "program": "dft", "energy_above_hull_meV_per_atom": 77}, "notes_on_the_results": {"notes": ["By their coarse meshes of k-points, the list's energies can be several meV off.", "The runs in the list of orders had another structure, spin state or filling of the orbitals than the ground state, so their energies don't measure the coupling of its spins.", "The crystal's relaxation began in space group Im-3m with 22 atoms in the primitive cell, and didn't keep that symmetry.", "Spins are parallel out to 3.51 Å, and opposed in all of the Pa2–Pa3 pairs at 3.63 Å and in none of the Pa3–Pa3 pairs at 4.97 Å. The pairs that Cl bridges at over 140° are Pa–Cl–Pa at 5.59 Å (180°), 1/3 opposed.", "This is the lowest state found from 13 collinear starts. The list's distances and energies, per Pa, are from rougher runs with fewer k-points, on the structure to which parallel spins first relaxed. With the two compared states relaxed and with the full k-points, this state lies 52 meV per Pa below parallel spins. The list leaves out further states, from −56 up. In the list, the states at −58 and 0 are metals.", "Parallel spins gain 49 meV per Pa when they are relaxed from the opposed order's symmetrised structure, with the net moment held at 7 μB in the primitive cell, instead of the 3.0 that they had reached freely. That shifts atoms by up to 0.04 Å, and the gain includes any tilts or other moves that come with it. The comparison of the orders is with that state."]}}